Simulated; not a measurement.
{"formula": "La5Ga3", "space_group": "I4/mcm", "property": "orbital make-up of the electronic states", "method": {"name": "r²SCAN, with Löwdin's projections of the states", "program": "our DFT code", "known_error": "In our tests on 61 crystals, our DFT code and VASP agreed within 0.05 eV on a centre and 1 point on a share nine times in ten, but another choice of orbitals often changes a share by 10 to 60% of itself, and typically moves a centre by 0.1 eV, or by 0.3 for an early metal's d and 0.7 for a metal's p."}, "notes": ["Our DFT code projects the states on free atoms' orbitals, made orthogonal by Löwdin's method, and our own script averages over energy, so counts and shares are approximate.", "A shell's centre is the mean energy of the middle 80% of its filled states, over all its element's atoms, and its marks are the means around their 10% and 90% points. Its count includes its share of the bonds, so a formally empty shell has one too.", "Energies are from the Fermi level, and states are counted down to −12 eV, or −17 for La 5d, Ga 4s and Ga 4p. A shell may have gaps between its marks, so its centre is a mean and needn't be a level. Weight in a distant band can pull a mark far out, and the centre too.", "Densities of states are of both spins, and are converged to about 5%, except beside narrow peaks and in dips. Those at the Fermi level are averaged over about 0.1 eV, so beside a steep edge they take in its tail.", "The rest of the states lies in shells that aren't named, such as most elements' outer s, or in no orbital, as between the atoms. Most metals' empty p shells aren't projected on, so their neighbours' counts and shares take in part of that weight.", "The d shell of La is wide enough to take in part of the neighbours' states, so its weight in the filled states and at the Fermi level can be too high.", "The f shell of La is empty in the free atom, so its count is mixed in from other states, and its weight in the filled states and at the Fermi level depends much on the projection."], "caution": "The crystal's structure or ground state is in some doubt; see the notes after the results.", "values": {"filled_shells": {"La 5d": {"electrons_per_atom": 2.1, "centre_eV": -1.35, "lower_mark_eV": -4.7, "upper_mark_eV": -0.3}, "La 4f": {"electrons_per_atom": 0.1, "centre_eV": -0.84, "lower_mark_eV": -3.0, "upper_mark_eV": -0.2}, "Ga 4s": {"electrons_per_atom": 1.2, "centre_eV": -5.82, "lower_mark_eV": -6.9, "upper_mark_eV": -4.3}, "Ga 4p": {"electrons_per_atom": 2.2, "centre_eV": -1.3, "lower_mark_eV": -3.1, "upper_mark_eV": -0.4}}, "states_at_the_fermi_level_per_eV_per_atom": 0.91, "mean_states_per_eV_per_atom_in_ranges_from_the_fermi_level": {"−1.5 to 0 eV": 1.04, "−0.3 to 0 eV": 0.64, "0 to 0.3 eV": 1.36, "0 to 1.5 eV": 1.21}, "shares_at_the_fermi_level_percent": {"La 5d": 71, "Ga 4p": 15, "La 4f": 7, "Ga 4s": 1, "the rest": 6}, "states_at_the_fermi_level_per_eV_per_atom_of_its_element": {"La 5d": 1.04, "La 4f": 0.098, "Ga 4s": 0.03, "Ga 4p": 0.37}}, "structure": {"cell": {"a": 8.101, "c": 14.588}, "sites": [["La", "4c", 0, 0, 0], ["La", "16l", 0.1771, 0.6771, 0.1509], ["Ga", "4a", 0, 0, 0.25], ["Ga", "8h", 0.3859, 0.8859, 0]], "relaxed_in": "r²SCAN", "starting_structure": "a calculated one from the Open Quantum Materials Database"}, "ground_state": {"method": "r²SCAN", "program": "our DFT code", "energy_above_hull_meV_per_atom": 17, "magnetic_order": "ferromagnetic", "kind_of_order_is_decided_in_this_method": false}, "notes_on_the_results": {"notes": ["Within 1.5 eV of the Fermi level the density of states, per eV and atom and averaged over about 0.1 eV, is highest (1.81) at the upper end of that range. Within 1.5 eV of the Fermi level it is lowest (0.56) at −0.20 eV.", "The remaining notes are on the crystal's structure and ground state.", "The crystal lies 17 meV per atom above another structure of this formula, a measured one (COD 1528254) in space group P4/ncc.", "The magnetic order is undecided, since a rougher run with opposed spins, which are slight within the atomic spheres, ended near or below parallel spins and wasn't followed up. DFT often gives a metal weak moments that the real one lacks, so this one's may not be real."]}, "run_times": {"this_property": ["Our DFT code, r²SCAN single point with density of states, 4 runs (16 atoms, 10×10×10 k-mesh for the density of states, spin-polarised): from 2.5 min (5×5×5 k-mesh) to 6.6 min (8×8×8 k-mesh) on 16 vCPUs (Intel Xeon), summing to 18 min."]}}